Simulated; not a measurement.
{"formula": "CuBe2GaS4", "space_group": "I-42m", "property": "Seebeck coefficient against doping and temperature", "of": {"carriers": "electrons"}, "method": {"name": "Boltzmann equation at a constant relaxation time, on r²SCAN's bands with spin–orbit coupling", "program": "The DFT code and BoltzTraP2 26.3.1"}, "notes": ["BoltzTraP2 interpolated the bands from 217 k-points that symmetry leaves distinct, and misses further points near the edges by about 1 meV.", "Each mass is that of one parabolic band with as many electrons and the same conductivity or Seebeck coefficient.", "The values without an axis are for grains of all orientations side by side.", "While one sign of carrier conducts, the coefficient depends on how the relaxation time changes with energy, and not on its length. The second set of values has scattering in proportion to the density of states, which in doped crystals missed measurements by more, nearly always falling short, and sometimes had the wrong sign.", "Doping only moves the Fermi level in the static crystal's bands, which is crude at 10²¹ per cm³. Phonon drag and polarons are left out, and whether the crystal can be so doped or so heated isn't calculated.", "The remaining notes are on the crystal's structure and ground state.", "r²SCAN puts Cu's and Ag's filled d levels too high, so such a compound's gap is typically 0.6 to 1.1 eV too narrow, and can close."], "caution": "Some of these results are doubtful; see the notes after them.", "values": {"net_doping_per_cm3": [1e+18, 1e+19, 1e+20, 1e+21], "seebeck_coefficient_microvolt_per_K": {"300 K": [-429, -241, -111, -50], "600 K": [-571, -377, -210, -96], "900 K": [-663, -466, -281, -134]}, "seebeck_coefficient_with_scattering_by_density_of_states_microvolt_per_K": {"300 K": [-355, -170, -42, -19], "600 K": [-464, -270, -107, -38], "900 K": [-540, -344, -165, -58]}, "seebeck_coefficient_by_axis_microvolt_per_K": {"a": {"300 K": [-430, -242, -108, -54], "600 K": [-571, -377, -210, -99], "900 K": [-664, -468, -284, -136]}, "c": {"300 K": [-427, -239, -115, -43], "600 K": [-572, -378, -210, -89], "900 K": [-660, -463, -277, -129]}}, "conductivity_over_relaxation_time_1e18_per_ohm_m_s": {"300 K": [0.044, 0.43, 3.8, 38], "600 K": [0.04, 0.4, 3.8, 37], "900 K": [0.038, 0.38, 3.7, 35]}, "conductivity_over_relaxation_time_by_axis_1e18_per_ohm_m_s": {"a": {"300 K": [0.043, 0.42, 3.7, 38], "600 K": [0.039, 0.39, 3.7, 37], "900 K": [0.037, 0.37, 3.7, 35]}, "c": {"300 K": [0.047, 0.45, 4.0, 38], "600 K": [0.042, 0.42, 4.0, 37], "900 K": [0.04, 0.4, 3.9, 36]}}, "fermi_level_above_the_conduction_band_bottom_eV": {"300 K": [-0.06, 0.0, 0.11, 0.33], "600 K": [-0.19, -0.07, 0.07, 0.31], "900 K": [-0.35, -0.17, 0.02, 0.29]}, "conductivity_mass_in_electron_masses": {"300 K": [0.63, 0.65, 0.74, 0.75], "600 K": [0.71, 0.71, 0.74, 0.77], "900 K": [0.74, 0.74, 0.75, 0.8]}, "seebeck_mass_in_electron_masses": {"300 K": [0.61, 0.63, 0.88, 1.7], "600 K": [0.92, 0.94, 1.1, 1.7], "900 K": [1.2, 1.3, 1.4, 1.7]}, "highest_power_factor_over_relaxation_time_1e10_W_per_m_K2_s": {"300 K": 9.8, "600 K": 34, "900 K": 64}, "doping_at_that_power_factor_per_cm3": {"300 K": 8e+20, "600 K": 1e+21, "900 K": 1e+21}, "seebeck_coefficient_at_that_power_factor_microvolt_per_K": {"300 K": -57, "600 K": -96, "900 K": -134}, "with_a_coefficient_of_at_least_100_microvolt_per_K": {"highest_power_factor_over_relaxation_time_1e10_W_per_m_K2_s": {"300 K": 5.7, "600 K": 34}, "doping_at_that_power_factor_per_cm3": {"300 K": 2e+20, "600 K": 9e+20}, "seebeck_coefficient_at_that_power_factor_microvolt_per_K": {"300 K": -100, "600 K": -101}}, "gap_of_these_bands_eV": 2.47}, "structure": {"cell": {"a": 5.076, "c": 10.202}, "sites": [["Cu", "2a", 0, 0, 0], ["Be", "4d", 0, 0.5, 0.25], ["Ga", "2b", 0, 0, 0.5], ["S", "8i", 0.2495, 0.2495, 0.1363]], "relaxed_in": "r²SCAN", "starting_structure": "a calculated one, made by putting other elements into a structure from the Materials Project or the Crystallography Open Database and relaxing it with the learned potential PET-OMat"}, "ground_state": {"method": "r²SCAN", "program": "dft", "energy_above_hull_meV_per_atom": 27, "magnetic_order": "none"}, "notes_on_the_results": {"notes": ["The bands have a gap of 2.47 eV, against a gap of 2.48 eV without spin–orbit coupling.", "Within 0.3 eV of their bottom, the conduction bands have minima at the zone-boundary point k = (0, 0, 1) (one valley), at the zone-boundary point k = (0, 0, 1) (one valley, shared by 2 bands, 0.14 eV higher) and at a point near k = (0, 0, 0.26) (2 valleys, 0.26 eV higher). Here k is in the reciprocal axes of the conventional cell. Valleys with a barrier of under 15 meV between them count as one.", "The highest power factor is sought among the dopings of 10¹⁷ to 10²¹ per cm³ that give the coefficient the carriers' own sign, and leave the Fermi level within 0.5 eV of the gap. At 600 and 900 K it is still rising at one of those limits. At 300 and 600 K its coefficient is under 100 μV/K in size, so the carriers' own conduction of heat would leave a poor thermoelectric."], "on_the_method": {"known_error": "In our only tests with gaps over 1 eV in r²SCAN, on three oxides and TiCoSb, whose gaps reach 2.2 eV, it fell short of all 14 measured coefficients, typically by a third."}}, "run_times": {"this_property": ["r²SCAN+SOC single point with band energies, 3 runs (8 atoms, 75 k-points): from 10 s (bands at 38 k-points) to 23 s (bands at 133 k-points) on 16 vCPUs (AMD EPYC), summing to 52 s.", "BoltzTraP2, band interpolation and Boltzmann transport (8 atoms, 16 bands, 217 irreducible k-points): 9 s on 4 vCPUs (Intel Xeon).", "BoltzTraP2, band interpolation and search for valleys (8 atoms, 16 bands, 217 irreducible k-points): 3 s on 4 vCPUs (Intel Xeon).", "Together these used 15 vCPU-minutes."]}}